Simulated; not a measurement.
{"formula": "URh2Si2", "space_group": "I4/mmm", "property": "plasma frequency and Fermi velocity", "method": {"name": "r²SCAN", "program": "The DFT code and BoltzTraP2 26.3.1", "known_error": "In our tests on 28 metals, its plasma frequencies missed the measured ones by 13% in the median and were mostly too high, most of all in the magnets Fe and FeSn, at 1.7 and 2.6 times the measured."}, "notes": ["BoltzTraP2 interpolated the bands from 135 irreducible k-points. The sums over the Fermi surface are at 300 K, without spin–orbit coupling. The plasma frequency is Drude's, unscreened. All electrons are taken to have one mean free path λ, which isn't calculated. Correlations that make electrons heavier are left out.", "In reality an actinide's 5f bands are much changed by spin–orbit coupling and by correlation, which are left out, so these figures are only a rough guide wherever those bands reach the Fermi level.", "These are the figures of the magnetic order that is given, and can change much with that order.", "The remaining notes are on the crystal's structure and ground state.", "A partly filled 5f shell has several states in r²SCAN, and a calculation can end in one that is up to 0.1 eV per atom above the lowest, with another gap and another ranking of the magnetic orders. In our tests, r²SCAN's volumes for metals with moments on uranium ran from 4% too small to 7% too large.", "DFT can miss strong correlation in the 5f bands of uranium, so the real states at the Fermi level may be quite different.", "r²SCAN can give a metal moments that are too large, or that the real one lacks, and can choose the wrong order."], "caution": "The crystal's structure or ground state is in some doubt; see the notes after the results.", "values": {"plasma_frequency_eV": 2.51, "rms_fermi_velocity_1e5_m_per_s": 2.65, "resistivity_times_mean_free_path_1e-16_ohm_m2": 22.3, "lowest_plasma_frequency_eV": 1.86, "highest_plasma_frequency_eV": 2.78, "resistivity_times_mean_free_path_along_best_axis_1e-16_ohm_m2": 17.9, "resistivity_times_mean_free_path_along_worst_axis_1e-16_ohm_m2": 43.1}, "structure": {"cell": {"a": 4.057, "c": 9.979}, "sites": [["U", "2a", 0, 0, 0], ["Rh", "4d", 0, 0.5, 0.25], ["Si", "4e", 0, 0, 0.3796]], "relaxed_in": "r²SCAN", "starting_structure": "a measured one from the Crystallography Open Database"}, "ground_state": {"method": "r²SCAN", "program": "dft", "energy_above_hull_meV_per_atom": 0, "magnetic_order": "antiferromagnetic"}, "notes_on_the_results": {"notes": ["The plasma frequency is 2.78 eV in the ab plane and 1.86 along c, with a root mean square of 2.51. On their own k-mesh, these sums have 0.56 states per eV and atom at the Fermi level.", "The resistivity times λ is 17.9 × 10⁻¹⁶ Ω m² in the ab plane and 43.1 along c, with a harmonic mean of 22.3.", "The remaining notes are on the crystal's structure and ground state.", "Learned potentials relaxed some other structures of this formula and put them higher, and DFT didn't calculate them, so one may still be lower.", "The ground state's moments on uranium are the spins alone, without the orbital moments that spin–orbit coupling brings. The real moments on uranium, and their order, may be quite different, and in many such metals they vanish."]}, "run_times": {"this_property": ["r²SCAN single point with band energies, 3 runs (10 atoms, 576 k-points, spin-polarised): from 33 s (bands at 135 k-points) to 44 s (bands at 320 k-points) on 16 vCPUs (AMD EPYC), summing to 1.9 min.", "BoltzTraP2, band interpolation and Boltzmann transport, 2 runs (10 atoms): 3 s (8 bands, 56 irreducible k-points) and 3 s (10 bands, 135 irreducible k-points) on 4 vCPUs (AMD EPYC).", "Together these used 30 vCPU-minutes."]}}